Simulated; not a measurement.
{"formula": "RbTlGeSe2S", "space_group": "C2/m", "property": "band gap", "method": {"name": "HSE06, without phonons or spin–orbit coupling, but for the values that name the coupling", "program": "dft", "known_error": "In our tests on 150 semiconductors to which it gave 1 to 4 eV, HSE06 missed the measured gap by 0.3 eV on average, and was up to about 1 eV too narrow in ionic ones."}, "notes": ["HSE06's band edges were sought on its k-mesh, at points where the ground state's bands lie at or near their edges, and where its own levels pointed to a narrower gap. So a place that symmetry doesn't fix is usually taken from those bands, and is only rough.", "The change that spin–orbit coupling makes to the gap is from HSE06 made self-consistent with it.", "Coordinates of k are in the reciprocal axes of the conventional cell."], "values": {"band_gap_eV": 2.24, "gap_type": "indirect", "valence_top_at": "zone-boundary point k = (0.5, 0.5, 0)", "conduction_bottom_at": "near k = (0, 0, 0.31)", "least_direct_gap_eV": 2.55, "least_direct_gap_at": "zone-boundary point k = (0.5, 0.5, 0)", "band_gap_with_spin_orbit_eV": 2.2, "least_direct_gap_with_spin_orbit_eV": 2.46}, "structure": {"cell": {"a": 13.204, "b": 6.858, "c": 9.783, "beta": 124.95}, "sites": [["Rb", "4i", 0.2176, 0, 0.8372], ["Tl", "4i", 0.397, 0, 0.6133], ["Ge", "4i", 0.1129, 0, 0.1852], ["Se", "4i", 0.1021, 0, 0.4118], ["Se", "4i", 0.3119, 0, 0.2507], ["S", "4g", 0, 0.2445, 0]], "relaxed_in": "r²SCAN+rVV10", "starting_structure": "a calculated one from the Open Quantum Materials Database"}, "ground_state": {"method": "r²SCAN+rVV10", "program": "dft", "energy_above_hull_meV_per_atom": 0, "band_gap_eV": 1.79, "band_gap_with_spin_orbit_eV": 1.75, "magnetic_order": "none"}, "notes_on_the_results": {"notes": ["The remaining notes are on the crystal's structure and ground state.", "The crystal's relaxation began in space group P-1 with 12 atoms in the primitive cell, and ended within 0.03 Å of the higher symmetry of space group C2/m."]}, "run_times": {"this_property": ["HSE06 single point with band energies (12 atoms, 36 k-points, bands at 9 k-points): 39 s on 32 vCPUs (Intel Xeon).", "HSE06 single point with band energies (12 atoms, 12 k-points, bands at 3 k-points): 21 s on 16 vCPUs (Intel Xeon).", "HSE06+SOC single point with band energies (12 atoms, 12 k-points, bands at 3 k-points): 82 s on 32 vCPUs (Intel Xeon).", "Together these used 70 vCPU-minutes."]}}